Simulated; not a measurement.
{"property": "adsorption energy", "adsorbate": "HfCl4", "adsorbate_name": "hafnium tetrachloride", "adsorbate_formula": "Cl4Hf", "surface": "bare tetragonal SrTiO₃(001), TiO₂-ended", "series": ["Adsorption of the compounds MCl4 on bare tetragonal SrTiO₃(001), TiO₂-ended, changing the central atom M", "Adsorption of HfCl4 on bare TiO₂ and SrTiO₃, changing the form and face"], "definition": "The energy of the slab with one adsorbate, less those of the relaxed clean slab and the free adsorbate, so that a negative one means binding. It has no zero-point, thermal or spin–orbit term.", "method": "Plane-wave PAW DFT, with a dipole correction and Gaussian smearing of 0.01 eV, extrapolated to none. r²SCAN+rVV10 relaxed the slabs at a cutoff of 570 eV with a shifted 2×2 mesh. rev-vdW-DF2, RPBE-D3, HSE06-D3 and ωB97M-V are self-consistent single points on those structures, at 510 eV (570 for ωB97M-V). D3 is the dftd3 library's, with zero damping for RPBE and Becke–Johnson damping for HSE06. The free adsorbate is in a box, at Γ. The DFT code's cutoffs are the middle of a smooth edge, and its single points have its search for lower electronic states. The slab's runs have no spin, and that with the adsorbate was tested for a magnetic state.", "slab": "The slab was cut from the bulk crystal, with 5 planes, of which the lowest 2 are held. Its back is bare and relaxed. Its cell has 24 Ti, 64 O and 16 Sr, and one adsorbate on one side, which is 0.83 per nm².", "search": "The learned potential PET-MAD with D3 and another learned potential proposed poses from 208 starts and 48 further moves. DFT took a few steps in 5 trials, and went on to relax 1. The search was for the whole molecule, and didn't look for its reactions, whose products may lie much lower. Starts were put in contact, so a barrier may lie between the gas and a structure here.", "known_errors": "Against 25 measured energies of small molecules on bare MgO, TiO₂ and ZnO, r²SCAN+rVV10 passed our check. It missed them by 0.12 eV on average (20% of their mean), always binding too strongly, and changes between like cases by 0.08 eV (23%). The other methods' errors in the energies were 9% in rev-vdW-DF2, 17% in RPBE-D3, 24% in HSE06-D3 and 19% in ωB97M-V. None of those adsorbates had Cl or Hf, so this case counts as unchecked. In 76 adsorptions of molecules on silicon and, less often, its oxide and nitride, mostly weak ones, the mean differences from our values corrected to CCSD(T) were 8% (0.05 eV) for r²SCAN+rVV10, 10% for rev-vdW-DF2, 12% for ωB97M-V, 15% for RPBE-D3 and 17% for HSE06-D3. In 70 random cases, two searches that were at least as thorough as this one differed by over 0.05 eV in five (by up to 1.2 eV, or about 50%), and in a sixth only one of them found a minimum with the molecule whole. So a lower structure is missed in a few per cent or more. In 25 cases, 1.3 to 2 times the area moved the energy by 0.02 eV on average (1%), and 0.19 at most. In 27 cases on nine crystalline faces, a slab half as thick again moved it by 0.01 eV on average (1%) and 0.08 at most, but on rutile TiO₂(110) the thickness moved it by up to 0.3 eV (12%).", "notes": ["This slab is the plain cut of the crystal's low-temperature form, and leaves out any reconstruction of the real face.", "Relaxed again without the adsorbate, the slab ended 0.02 eV below its first form in r²SCAN+rVV10, and the energies count from that lower one."], "adsorption_energy_eV": {"r²SCAN+rVV10": -5.33, "rev-vdW-DF2": -4.65, "RPBE-D3": -3.98, "HSE06-D3": -5.79, "ωB97M-V": -5.53}, "agreement": "The 5 functionals agree on the sign. They span 1.81 eV, or 34% of r²SCAN+rVV10's value.", "log10_of_the_desorption_rate_per_s": {"about": "Only an estimate, which takes the binding energy for the barrier. Its prefactor of 1e16 per second is assumed, and could be off by two or three powers of ten. Each 0.1 eV of error in the energy is about another, and r²SCAN+rVV10 mostly binds too strongly, so the true rate is probably higher, and may lie outside the range. A reaction may come first.", "150 °C": {"r²SCAN+rVV10": -47, "range_over_the_functionals": [-53, -31]}, "300 °C": {"r²SCAN+rVV10": -31, "range_over_the_functionals": [-35, -19]}}, "in_r²SCAN+rVV10": {"geometry": {"about": "A bond here is a distance within 0.4 Å of the sum of two covalent radii, or 0.3 Å with H.", "binding": "Its Hf is bonded to 4 O and 1 Sr of the surface; 4 of its Cl are each bonded to 1 Ti of the surface.", "bonds_to_the_surface": {"adsorbate Hf (which had bonds to 4 Cl) to surface Sr (which had bonds to 12 O)": {"ang": [3.17], "bond_index_ICOBI": [0.01]}, "adsorbate Hf (which had bonds to 4 Cl) to surface O (which had bonds to 2 Sr and 2 Ti)": {"ang": [2.11, 2.11, 2.12, 2.12], "bond_index_ICOBI": [0.62, 0.61, 0.61, 0.6]}, "adsorbate Cl (which had bonds to 1 Hf) to surface Ti (which had bonds to 5 O)": {"ang": [2.39, 2.39, 2.39, 2.4], "bond_index_ICOBI": [0.56, 0.56, 0.56, 0.56]}}, "height_of_its_lowest_Hf_over_the_outermost_O_and_Ti_ang": 1.15, "its_most_changed_bonds_free_and_adsorbed_ang": {"Hf–Cl": [[2.3, 2.711], [2.3, 2.709], [2.3, 2.708], [2.3, 2.707]]}, "largest_move_in_the_slab_but_for_H_ang": {"Ti": 0.29}, "shortest_distance_to_its_periodic_images_ang": 6.23}, "parts_of_the_energy_eV": {"straining_the_slab": 3.61, "straining_the_adsorbate": 6.46, "between_its_periodic_images_without_the_slab": 0.06, "joining_the_two_in_those_shapes": -15.46}, "rVV10's_term_within_the_whole_eV": -0.73, "bader_charges_e": {"net_on_the_adsorbate's_atoms": -0.02, "at_its_closest_bonds_before_and_after": {"surface Sr (which had bonds to 12 O)": [1.62, 1.6], "adsorbate Hf (which had bonds to 4 Cl)": [2.39, 2.57], "surface O (which had bonds to 2 Sr and 2 Ti)": [-1.25, -1.32], "adsorbate Cl (which had bonds to 1 Hf)": [-0.6, -0.65]}}, "dipole_of_the_free_adsorbate_debye": 0.01, "shift_of_the_vacuum_level_on_adsorption_eV": 1.23, "vibrations": {"about": "Harmonic and unscaled. The slab is fixed but for atoms bonded to the adsorbate (unless 6.5 or more times as heavy as their partner), so some modes are partly the slab's. The zero-point change is with all of it fixed. The adsorbed list has only modes with over 12% of their kinetic energy on the adsorbate, so it may lack the Hf–Sr and Hf–O stretching against the surface, in which mostly the slab's lighter atom moves. Modes against the surface are rough, and those under 100 cm⁻¹ aren't listed.", "free_per_cm": [398, 396, 396, 383, 103, 103, 103, 103, 103], "adsorbed_per_cm": [353, 342, 341, 297, 296, 295, 206, 204, 190, 190, 183, 170, 163, 163, 137, 136, 134, 132, 121, 101], "change_of_zero_point_energy_on_adsorption_eV": 0.04}, "structure": {"about": "In Å, from the slab's nearest atom, with z along the outward normal.", "cell_ang": [[11.005, 0.0, 0.0], [0.0, 11.005, 0.0], [0.0, 0.0, 29.0]], "adsorbate": ["Hf -1.24 1.26 1.15", "Cl 1.15 1.25 2.43", "Cl -3.63 1.29 2.43", "Cl -1.26 -1.12 2.43", "Cl -1.22 3.65 2.44"], "nearest_atoms_of_the_slab": ["O 0.00 0.00 0.00", "O -2.48 2.53 -0.01", "O 0.03 2.51 0.00", "O -2.52 0.01 0.00", "Ti -1.27 4.16 0.10", "Ti -4.15 1.22 0.10", "Ti 1.67 1.26 0.10", "Ti -1.22 -1.67 0.10", "Sr -1.24 1.23 -2.02", "O 0.14 5.39 -0.02", "O 2.88 -0.15 -0.02", "O -5.37 2.66 -0.03", "O -2.62 -2.88 -0.03", "O -5.37 -0.12 -0.01", "O -2.64 5.37 -0.02", "O 0.15 -2.86 -0.02", "O 2.89 2.64 -0.03"]}}, "orbital_levels_from_the_vacuum_eV": {"about": "A thin slab's edges differ from a thick crystal's, and may be those of either face. An empty level within 1.2 eV of the vacuum is left out.", "r²SCAN+rVV10": {"free_adsorbate": {"highest_filled": -8.66, "lowest_empty": -2.77}, "clean_slab_on_the_mesh": {"highest_filled": -5.65, "lowest_empty": -3.75}, "with_the_adsorbate_on_the_mesh": {"highest_filled": -6.88, "lowest_empty": -5.06, "shares_of_those_on_the_adsorbate": [0.0, 0.01]}}, "HSE06": {"free_adsorbate": {"highest_filled": -9.29, "lowest_empty": -2.47}, "clean_slab_on_the_mesh": {"highest_filled": -6.31, "lowest_empty": -3.27}, "with_the_adsorbate_on_the_mesh": {"highest_filled": -7.6, "lowest_empty": -4.63, "shares_of_those_on_the_adsorbate": [0.0, 0.01]}}}, "runs_below": "They are those on the slab with its adsorbate, and any that ran out of memory. The references' had like inputs, and are left out with their warnings. The first steps were stopped after six on purpose, which the DFT code can call a failure.", "run_times": ["relaxations with a learned potential, and not DFT (109 atoms): 32 s on one shared H100.", "search for poses with the learned potential PET-MAD-S 1.6.0 and D3 (109 atoms): 1,614 s on 16 vCPUs (AMD EPYC).", "r²SCAN+rVV10 first steps from several poses in the DFT code, 2 runs (109 atoms): 286 to 805 s each on 8 vCPUs (AMD EPYC).", "r²SCAN+rVV10 relaxation (109 atoms): 194 s on 8 vCPUs (AMD EPYC).", "r²SCAN+rVV10 forces at displaced structures, for vibrations, in the DFT code (109 atoms): 6,525 s on 8 vCPUs (AMD EPYC).", "r²SCAN+rVV10 single point (109 atoms): 586 s on 16 vCPUs (AMD EPYC).", "rev-vdW-DF2 and RPBE single points (109 atoms): 129 s on 8 vCPUs (AMD EPYC).", "HSE06 single point (109 atoms): 33 s on one H200.", "ωB97M-V single point (109 atoms): 66 s on one H200."]}